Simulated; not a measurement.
{"material": "LaIr₂ on 6H-SiC(000-1)", "family": "contacts to silicon carbide", "design": {"semiconductor": "6H-SiC", "face": "(000-1)", "contact": "LaIr2"}, "name": "LaIr₂ on 6H-SiC(000-1)", "semiconductor": "6H-SiC", "semiconductor_face": "(000-1)", "contact": "LaIr2", "contact_structure": "relaxed from COD 2310884", "contact_space_group": "Fd-3m", "spin": "none, so any magnetic order is left out", "terminating_element": null, "segregated_element": null, "method": "Periodic cells of alternating semiconductor and contact, each with two interfaces and its own orientation of the contact, which takes the strain. The learned potential PET-MAD chose each cell's endings and arrangement. Our DFT code then relaxed all but the semiconductor's middle in r²SCAN (PAW, 480 eV). A barrier joins r²SCAN's Fermi level to the bulk's HSE06 band edges through the electrostatic potential in that middle, with spin–orbit coupling in the valence edge. It is the named face's, and the interface energy is the mean of that face's and the opposite one's. The interface energy is against the bulk semiconductor and the strained contact, whose strain energy is the learned potential's, at the chemical potentials given, which are in the middle of any range that is left free, and against the pure element for any added atoms. That with no reservoir has each cell at the potentials that favour it least, of those that the two crystals allow. A relaxation has settled once its forces are under 0.12 eV/Å and the next step promises under 0.03 eV, or once they are under 0.35 eV/Å and two steps have gained under 0.03 eV.", "check_against_measurements": {"summary": "This method failed its comparison with measurements on such contacts. Against 8 published barriers of cleanly laid or reacted contacts on bare 6H-SiC, it was 0.39 eV off (root mean square), and 0.18 eV too high on average. Seven more, on oxygen-covered 3C-SiC, were 0.71 eV too low. Over all 15, the difference between two contacts was 0.51 eV off, which is worse than the 0.41 eV of predicting none, and had the right sign in only 12 of 23 pairs that differ by 0.2 eV or more. Most compounds, and interface energies, are unchecked. The calculated gaps are 0.11 to 0.14 eV under the measured ones in Hara's thesis (Kyoto University). So these values are this method's, and aren't known to be a real contact's.", "properties": {}}, "notes": ["with one cell, the barrier is that of the arrangement found, and another search could give a different one", "on this polar face the barrier is rough, as the potential's slope in the semiconductor's middle is followed in a straight line to the face", "every interface is clean and at 0 K; the search lets the outer 3 to 4 Å of each crystal mix, which for a reactive metal can take up most or all of the contact, as that may be only 11 Å thick", "the search is short and can miss the lowest arrangement, and the barriers have no image lowering or band bending", "the k-mesh is shifted to leave out the zone's centre, so states at a band's very edge aren't sampled; a negative barrier means that the Fermi level lies in the band, and its size is rough", "VASP supplied the band edges' small steps from the k-mesh to the true extrema, and the spin–orbit shift", "the search could add or remove outer atoms, so the element that meets the contact needn't be the one that usually ends this face"], "electron_barrier_eV": 1.06, "hole_barrier_eV": 1.85, "hse06_band_gap_eV": 2.91, "interface_energy_J_per_m2": 1.27, "interface_energy_with_no_reservoir_J_per_m2": 2.12, "values_are": "means over the cells", "cells_without_a_result": 0, "barrier_standard_error_eV": 0.27, "barrier_standard_error_is": "from the 0.27 eV by which such a contact's cells usually scatter", "chemical_potentials_against_the_elements_eV": {"Si": -0.36, "C": -0.36, "La": -1.18, "Ir": -0.59}, "cells": [{"contact_face": "(111)", "contact_strains_percent": [-2.1, -2.1], "area_angstrom2": 24.6, "formula": "C24Ir12La5Si28", "electron_barrier_eV": 1.06, "hole_barrier_eV": 1.85, "interface_energy_J_per_m2": 1.27, "rough_electron_barrier_at_the_opposite_face_eV": 1.28, "k_mesh": [6, 6, 1], "largest_force_eV_per_angstrom": 0.093, "relaxation_settled": true, "thickest_mixed_layer_angstrom": 0.6, "contact_atoms": 17, "contact_atoms_over_3.6_angstrom_from_the_semiconductors": 9, "structure_from_the_learned_potential": {"lattice_angstrom": [[4.615, 2.664, 0.0], [-4.615, 2.664, 0.0], [1.644, 0.984, 35.307]], "species": ["Ir", "Ir", "Ir", "Si", "La", "Ir", "Si", "Si", "Si", "C", "C", "C", "Si", "Si", "Si", "C", "C", "C", "Si", "Si", "Si", "C", "C", "C", "Si", "Si", "Si", "C", "C", "C", "Si", "Si", "Si", "C", "C", "C", "Si", "Si", "Si", "C", "C", "C", "Si", "Si", "Si", "C", "C", "C", "Si", "Si", "Si", "C", "C", "C", "Si", "Si", "Si", "Ir", "Ir", "Ir", "La", "Ir", "La", "Ir", "Ir", "Ir", "La", "Ir", "La"], "cartesian_positions_angstrom": [[1.297, 3.44, -15.036], [-0.949, 4.76, -14.807], [-0.966, 2.138, -14.758], [2.682, 3.425, -13.108], [-3.239, 3.462, -13.052], [0.154, 3.483, -12.437], [-1.395, 4.4, -10.468], [-0.025, 1.942, -10.438], [1.428, 4.319, -10.43], [-3.075, 3.548, -9.962], [-1.532, 0.891, -9.865], [-0.01, 3.562, -9.541], [-3.075, 3.553, -7.944], [3.079, 3.553, -7.917], [-0.004, 3.556, -7.746], [1.562, 2.647, -7.257], [0.005, 0.034, -7.252], [-1.568, 2.653, -7.251], [-1.554, 2.659, -5.352], [0.004, 0.019, -5.352], [1.553, 2.655, -5.354], [1.539, 0.889, -4.711], [-1.538, 0.889, -4.716], [0.001, 3.553, -4.739], [1.538, 0.888, -2.831], [-1.538, 0.888, -2.831], [0.0, 3.553, -2.831], [0.0, 1.776, -2.204], [1.538, 4.441, -2.204], [-1.538, 4.441, -2.204], [0.0, 1.776, -0.317], [1.538, 4.441, -0.317], [-1.538, 4.441, -0.317], [-1.538, 2.664, 0.307], [0.0, 0.0, 0.307], [1.538, 2.664, 0.307], [-1.538, 2.664, 2.2], [0.0, 0.0, 2.2], [1.538, 2.664, 2.2], [0.0, 1.776, 2.831], [1.538, 4.441, 2.831], [-1.538, 4.441, 2.831], [0.0, 1.774, 4.718], [1.538, 4.439, 4.713], [-1.538, 4.439, 4.712], [1.543, 0.884, 5.349], [-1.542, 0.884, 5.349], [0.0, 3.555, 5.349], [3.07, 3.546, 7.232], [-3.071, 3.546, 7.232], [-0.001, 3.556, 7.232], [1.529, 2.656, 7.86], [-1.53, 2.656, 7.862], [-0.0, 0.008, 7.86], [1.207, 2.498, 9.714], [-1.229, 2.456, 9.715], [0.026, 0.366, 9.714], [2.67, 3.29, 11.234], [-0.023, 4.03, 11.236], [-2.646, 3.323, 11.241], [-0.001, 1.772, 13.036], [3.078, 1.773, 13.58], [1.537, 4.436, 14.17], [-0.783, 3.103, 15.858], [-0.786, 0.445, 15.868], [1.528, 1.766, 15.855], [-3.143, 1.77, 17.53], [-0.034, 1.77, 18.159], [3.003, 1.768, 18.781]]}, "structure_relaxed_in_r2scan": {"lattice_angstrom": [[4.615, 2.664, 0.0], [-4.615, 2.664, 0.0], [1.646, 0.957, 35.299]], "species": ["Ir", "Ir", "Ir", "Si", "La", "Ir", "Si", "Si", "Si", "C", "C", "C", "Si", "Si", "Si", "C", "C", "C", "Si", "Si", "Si", "C", "C", "C", "Si", "Si", "Si", "C", "C", "C", "Si", "Si", "Si", "C", "C", "C", "Si", "Si", "Si", "C", "C", "C", "Si", "Si", "Si", "C", "C", "C", "Si", "Si", "Si", "C", "C", "C", "Si", "Si", "Si", "Ir", "Ir", "Ir", "La", "Ir", "La", "Ir", "Ir", "Ir", "La", "Ir", "La"], "cartesian_positions_angstrom": [[1.308, 3.463, -15.028], [-0.938, 4.793, -14.848], [-0.96, 2.132, -14.751], [2.729, 3.415, -13.091], [-3.209, 3.471, -13.027], [0.146, 3.503, -12.447], [-1.394, 4.399, -10.475], [-0.033, 1.932, -10.436], [1.427, 4.319, -10.419], [-3.078, 3.546, -9.957], [-1.536, 0.885, -9.85], [-0.014, 3.556, -9.534], [-3.08, 3.55, -7.947], [3.075, 3.55, -7.919], [-0.009, 3.554, -7.748], [1.556, 2.645, -7.248], [0.001, 0.028, -7.243], [-1.57, 2.652, -7.244], [-1.559, 2.657, -5.354], [0.001, 0.018, -5.352], [1.55, 2.652, -5.355], [1.536, 0.888, -4.706], [-1.541, 0.888, -4.712], [-0.002, 3.552, -4.735], [1.538, 0.888, -2.831], [-1.538, 0.888, -2.831], [0.0, 3.553, -2.831], [0.0, 1.776, -2.204], [1.538, 4.441, -2.204], [-1.538, 4.441, -2.204], [0.0, 1.776, -0.317], [1.538, 4.441, -0.317], [-1.538, 4.441, -0.317], [-1.538, 2.664, 0.307], [0.0, 0.0, 0.307], [1.538, 2.664, 0.307], [-1.538, 2.664, 2.2], [0.0, 0.0, 2.2], [1.538, 2.664, 2.2], [0.0, 1.776, 2.831], [1.538, 4.441, 2.831], [-1.538, 4.441, 2.831], [-0.001, 1.776, 4.724], [1.538, 4.441, 4.718], [-1.539, 4.441, 4.718], [1.542, 0.886, 5.347], [-1.543, 0.885, 5.347], [-0.002, 3.557, 5.347], [3.072, 3.551, 7.237], [-3.071, 3.553, 7.237], [-0.001, 3.562, 7.236], [1.527, 2.664, 7.86], [-1.529, 2.659, 7.86], [0.003, 0.014, 7.861], [1.193, 2.501, 9.723], [-1.229, 2.455, 9.725], [0.027, 0.378, 9.725], [2.656, 3.28, 11.236], [-0.031, 4.05, 11.241], [-2.635, 3.326, 11.244], [-0.013, 1.766, 13.051], [3.065, 1.769, 13.604], [1.523, 4.431, 14.131], [-0.792, 3.106, 15.851], [-0.792, 0.444, 15.861], [1.524, 1.768, 15.861], [-3.114, 1.771, 17.507], [-0.009, 1.785, 18.127], [3.036, 1.77, 18.742]]}}], "notes_on_the_results": {"notes": ["the search could add or remove atoms at the chemical potentials given, as if from a reservoir, and the interface energy includes what that gained; had the two crystals been their only source, with pure elements left over, the same cells would give 2.12 J/m², or less if those elements reacted in turn"]}, "run_times": ["structure search with the learned potential PET-MAD (69 atoms): 427 s on 16 vCPUs (AMD EPYC).", "r²SCAN relaxation in our DFT code (69 atoms): 59 s on 16 vCPUs (AMD EPYC).", "r²SCAN single point in our DFT code (69 atoms): 125 s on 16 vCPUs (AMD EPYC)."]}